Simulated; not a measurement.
{"formula": "Zr4Ir3", "space_group": "R-3m", "property": "relaxed structure and formation energy", "method": {"name": "r²SCAN", "program": "dft", "known_error": "On alloys and other crystals with few anions or none in our tests, it missed measured formation enthalpies by 0.05 eV per atom and volumes by 1.5% on average. Its competing phases and elements may have used any of our builds. Put on one zero, their energies agreed within 0.13 meV per atom in nine of ten, but about one magnetic run in fifty ended in another state."}, "notes": ["A learned potential took the relaxation's first steps, and DFT finished it. No distortion of lower symmetry was looked for, except any that an order of spins or orbitals brings, so the crystal may be unstable against one.", "The values with spin–orbit coupling rest on a further run, with no atom moved. All the others leave it out.", "The hull is built from a list of measured and predicted phases of these elements, in the same method. Most of those were relaxed by a learned potential and then loosely by DFT, which in a few left the potential's cell as it was.", "In our tests the cohesive energies of 22 transition metals missed by 0.4 eV per atom on average, and a compound carries its elements' errors in proportion.", "The states at the Fermi level are averaged over about 0.1 eV.", "A label such as Zr1 counts that element's sites, in the structure's order.", "The formation energy is relative to ω-Zr (lower in r²SCAN than its usual form) and fcc Ir.", "Our list of phases has no other structure of this formula, so none was compared."], "structure": {"cell": {"a": 4.604, "c": 22.404}, "sites": [["Zr", "6c", 0, 0, 0.1278], ["Zr", "6c", 0, 0, 0.3785], ["Ir", "3a", 0, 0, 0], ["Ir", "6c", 0, 0, 0.2514]], "relaxed_in": "r²SCAN", "before_relaxation": {"source": "a calculated one from the Alexandria database", "space_group": "R-3m", "cell": {"a": 4.623, "c": 22.575}, "sites": [["Zr", "6c", 0, 0, 0.1283], ["Zr", "6c", 0, 0, 0.3786], ["Ir", "3a", 0, 0, 0], ["Ir", "6c", 0, 0, 0.2513]]}}, "values": {"formation_energy_eV_per_atom": -0.822, "energy_above_hull_meV_per_atom": 66, "cohesive_energy_eV_per_atom": 7.13, "band_gap_eV": 0.0, "states_at_fermi_level_per_eV_per_atom": 0.54, "unenhanced_sommerfeld_coefficient_mJ_per_K2_per_mol_of_atoms": 1.28, "density_g_per_cm3": 11.4, "volume_Å3_per_atom": 19.59, "magnetic_order": "none", "formation_energy_with_spin_orbit_eV_per_atom": -0.82, "band_gap_with_spin_orbit_eV": 0.0, "states_at_fermi_level_with_spin_orbit_per_eV_per_atom": 0.55, "dimensions_of_bonding": 3, "is_polar": false, "nearest_neighbours_Å": {"Zr–Ir": 2.77}, "neighbours": {"Zr1": "5 Ir (1 at 2.77, 3 at 2.85 and 1 at 2.86 Å) and 6 Zr (3 at 3.18 and 3 at 3.24 Å)", "Zr2": "7 Ir (3 at 2.78, 3 at 2.84 and 1 at 2.85 Å) and 6 Zr (3 at 3.24 and 3 at 3.34 Å)", "Ir1": "8 Zr (6 at 2.84 and 2 at 2.86 Å) and 6 Ir at 3.23 Å", "Ir2": "8 Zr (1 at 2.77, 3 at 2.78 and 4 at 2.85 Å) and 3 Ir at 3.23 Å"}, "lowest_mixture_of_other_formulas": [{"formula": "Zr5Ir3", "space_group": "P6_122", "share_of_atoms": 0.571, "formation_energy_eV_per_atom": -0.825, "structure_is_from": "the Materials Project"}, {"formula": "ZrIr", "space_group": "Cmcm", "share_of_atoms": 0.429, "formation_energy_eV_per_atom": -0.972, "structure_is_from": "the Materials Project"}], "energy_above_that_mixture_meV_per_atom": 66}, "notes_on_the_results": {"notes": ["No lower state came from starting with parallel or opposed spins."]}, "run_times": {"relaxation_and_ground_state": ["The learned potential PET-MAD, first guess at the structure, which DFT may not use (7 atoms): 8 s on 4 vCPUs (AMD EPYC).", "r²SCAN single point, 9 runs: from 6 s (7 atoms, 256 k-points, light settings) to 23 s (14 atoms, 128 k-points, spin-polarised, light settings) on 4 vCPUs (AMD EPYC), summing to 1.9 min.", "r²SCAN single point, 2 runs (14 atoms, 128 k-points, spin-polarised, light settings): 12 to 16 s each on 16 vCPUs (AMD EPYC).", "r²SCAN relaxation (7 atoms, 256 k-points, 7 steps): 15 s on 4 vCPUs (AMD EPYC).", "r²SCAN single point with band energies (7 atoms, 392 k-points, bands at 154 k-points): 16 s on 4 vCPUs (AMD EPYC).", "r²SCAN single point with density of states (7 atoms, 196 k-points, 1,568-point k-mesh for the density of states): 15 s on 4 vCPUs (AMD EPYC).", "r²SCAN+SOC single point with density of states (7 atoms, 196 k-points, 1,568-point k-mesh for the density of states): 21 s on 16 vCPUs (AMD EPYC).", "Together these used 24 vCPU-minutes."]}}